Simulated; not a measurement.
{"material": "K₀.₅Na₀.₅TaO₃/PbHf₀.₅Ti₀.₅O₃ on PbHf₀.₅Ti₀.₅O₃(001)", "family": "junctions of perovskite oxides", "design": {"substrate": "PbHf0.5Ti0.5O3", "face": "001", "first": "K0.5Na0.5TaO3", "second": "PbHf0.5Ti0.5O3"}, "junction": "K₀.₅Na₀.₅TaO₃/PbHf₀.₅Ti₀.₅O₃ on PbHf₀.₅Ti₀.₅O₃(001)", "structure": "perovskite", "substrate": "PbHf₀.₅Ti₀.₅O₃", "face": "(001)", "method": {"program": "dft", "version": "0.2.0 for most permittivities and relaxations of superlattices", "settings": "PAW at 520 eV. Each layer is relaxed in r²SCAN as a strained bulk crystal. Its band edges are those of a dielectric-dependent hybrid, which is PBE0 with its share of exact exchange set once to the inverse of the layer's electronic permittivity in r²SCAN. r²SCAN adds the shifts from a finer k-mesh and from spin–orbit coupling. The potentials at the atoms of an r²SCAN superlattice line up the two layers, whose middles are held while the interfaces relax, and the barriers are the mean of its two interfaces'."}, "check_against_measurements": {"summary": "The barrier for holes was compared with five measured junctions (Schafranek et al., 2011; Treske et al., 2015; Baniecki et al., 2017; Kim et al., 2019; Hoffmann et al., 2026), which are too few for a verdict. Two of the five are photoemission values that their authors think 0.3 and 0.4 eV too small, and two more junctions were left out since laboratories disagree. Its mean error was 0.58 eV in a value, more than the measured values' mean size of 0.34 eV, and 0.43 eV in a change between two junctions, which beats predicting no change (0.73 eV) only through one of the five. Two barriers calculated as 1.1 eV were measured as 0.16 and 0.30 eV, and one calculated as −0.54 eV as 0.15 eV. HSE06, which hadn't been chosen beforehand, did better on the same five, with 0.37 eV in a value and 0.16 eV in a change. The barrier for electrons did worse than predicting no change, with a mean error of 1.2 eV on six junctions, whose values were derived from valence offsets and gaps, or from tunnelling fits that their authors call underestimates (Kim et al., 2017 and 2019; Cho et al., 2021). Alloys and the gaps are unchecked.", "properties": {"barrier for holes": {"bar": "missed, with too few cases, an error in a change of 0.43 eV, against a bar of 0.35 and 0.73 for predicting no change, and an error in a value of 0.58 eV, against a bar of 0.17", "least_change_taken_as_resolved": "0.75 eV"}}, "failed": {"barrier for electrons": "an error in a change of 0.83 eV, against a bar of 0.13 and 0.27 for predicting no change"}}, "warnings": "An alloy is one small ordered cell, the interfaces are undoped, and the atoms don't vibrate. Whether a layer could be grown, or would relax its strain, separate or take another structure, is untested. Each bulk layer keeps a centre of inversion, so a ferroelectric is calculated unpolarised. The superlattice's free planes can polarise. In five junctions with a titanate, barring their moves in the plane changed the r²SCAN line-up by up to 0.05 eV. Relaxed in the DFT code's r²SCAN, eleven alloys' lattice constants lay from 0.1% below to 0.8% above the interpolated ones, so an alloy's strains can be out by that much. Two B cations in equal amounts are in rock-salt order, whose gap may be far from a random alloy's. The layers share an AO plane at one interface and a BO₂ plane at the other, and the barriers are the mean of the two. Those planes leave no charge even where the cations' valences differ, so any electron gas is left out.", "definitions": "The barrier for electrons is the second layer's conduction edge less the first's, and that for holes is the first's valence edge less the second's. Of the four methods, the last is the result, and the only one that the check against measurements speaks of. The substrate only sets the lattice in the plane. Strain is positive under tension, against a lattice that in an alloy is interpolated linearly between calculated ones.", "barriers_from_the_first_layer_into_the_second_eV": {"r²SCAN": {"electrons": 0.346, "holes": -0.444}, "HSE06": {"electrons": 0.539, "holes": -0.711}, "dielectric-dependent hybrid": {"electrons": 0.311, "holes": -0.916}, "that hybrid with spin–orbit coupling": {"electrons": 0.402, "holes": -0.912}}, "calculated_alignment": "staggered (type II)", "layers": [{"material": "K₀.₅Na₀.₅TaO₃", "is_an_ordered_model_of_an_alloy": true, "strains_along_the_cell_vectors_in_the_plane_percent": [2.19, 2.19], "principal_strains_in_the_plane_percent": [2.19, 2.19], "strain_along_the_growth_percent": 0.3, "mean_bonds_A": {"Ta–O": 1.999}, "mean_B_O_B_angles_degrees": {"in the plane": 179.0, "across the plane": 179.8}, "electronic_permittivity_r2scan": 4.83, "share_of_exact_exchange": 0.207, "orbitals_of_the_edges_r2scan": {"valence": {"O 2p": 1.0}, "conduction": {"Ta 5d": 0.999}}, "gap_eV": {"r²SCAN": 2.61, "HSE06": 3.558, "dielectric-dependent hybrid": 3.928, "that hybrid with spin–orbit coupling": 3.789}, "structure_before_relaxing_A": {"symbols": ["O", "O", "O", "O", "O", "O", "O", "O", "O", "O", "O", "O", "Ta", "Ta", "Ta", "Ta", "K", "Na", "K", "Na"], "cell": [[5.689, 0.0, 0.0], [0.0, 5.689, 0.0], [0.0, 0.0, 7.77126]], "positions": [[1.280025, 1.564475, -0.19428], [4.124525, 1.280025, 0.19428], [1.564475, 4.408975, -0.19428], [4.408975, 4.124525, 0.19428], [0.284453, 0.0, 1.942815], [2.560047, 2.8445, 1.942815], [1.280025, 1.564475, 4.07991], [4.124525, 1.280025, 3.69135], [1.564475, 4.408975, 4.07991], [4.408975, 4.124525, 3.69135], [-0.284453, 0.0, 5.828445], [3.128953, 2.8445, 5.828445], [0.0, 0.0, 0.0], [2.8445, 2.8445, 0.0], [0.0, 0.0, 3.88563], [2.8445, 2.8445, 3.88563], [2.8445, 0.0, 1.942815], [0.0, 2.8445, 1.942815], [2.8445, 0.0, 5.828445], [0.0, 2.8445, 5.828445]]}, "structure_after_relaxing_A": {"symbols": ["O", "O", "O", "O", "O", "O", "O", "O", "O", "O", "O", "O", "Ta", "Ta", "Ta", "Ta", "K", "Na", "K", "Na"], "cell": [[5.689, 0.0, 0.0], [0.0, 5.689, 0.0], [0.0, 0.0, 7.896885]], "positions": [[1.410017, 1.434462, 7.89467], [4.278703, 1.43425, 0.001788], [1.410297, 4.25475, 7.895097], [4.278983, 4.254538, 0.002215], [0.002602, 0.000115, 1.974221], [2.840857, 2.844251, 1.974221], [1.410017, 1.434462, 3.950658], [4.278703, 1.43425, 3.946655], [1.410297, 4.25475, 3.95023], [4.278983, 4.254538, 3.946228], [5.686398, -0.000115, 5.922664], [2.848143, 2.844749, 5.922664], [0.0, 0.0, 0.0], [2.8445, 2.8445, 0.0], [0.0, 0.0, 3.948443], [2.8445, 2.8445, 3.948443], [2.844541, 4.7e-05, 1.974221], [0.001608, 2.84578, 1.974221], [2.844459, -4.7e-05, 5.922664], [-0.001608, 2.84322, 5.922664]]}}, {"material": "PbHf₀.₅Ti₀.₅O₃", "is_an_ordered_model_of_an_alloy": true, "strains_along_the_cell_vectors_in_the_plane_percent": [0.0, 0.0], "principal_strains_in_the_plane_percent": [0.0, 0.0], "strain_along_the_growth_percent": -0.2, "mean_bonds_A": {"Hf–O": 2.081, "Ti–O": 1.972}, "mean_B_O_B_angles_degrees": {"in the plane": 166.1, "across the plane": 164.0}, "electronic_permittivity_r2scan": 6.59, "share_of_exact_exchange": 0.152, "orbitals_of_the_edges_r2scan": {"valence": {"O 2p": 0.756, "Pb 6s": 0.239}, "conduction": {"O 2p": 0.011, "Hf 5d": 0.171, "Ti 3d": 0.789, "Pb 6p": 0.027}}, "gap_eV": {"r²SCAN": 2.512, "HSE06": 3.386, "dielectric-dependent hybrid": 3.323, "that hybrid with spin–orbit coupling": 3.279}, "structure_before_relaxing_A": {"symbols": ["O", "O", "O", "O", "O", "O", "O", "O", "O", "O", "O", "O", "Hf", "Ti", "Ti", "Hf", "Pb", "Pb", "Pb", "Pb"], "cell": [[5.689, 0.0, 0.0], [0.0, 5.689, 0.0], [0.0, 0.0, 8.046]], "positions": [[1.280025, 1.564475, -0.201137], [4.124525, 1.280025, 0.201137], [1.564475, 4.408975, -0.201137], [4.408975, 4.124525, 0.201137], [0.284469, 0.0, 2.0115], [2.560031, 2.8445, 2.0115], [1.280025, 1.564475, 4.224137], [4.124525, 1.280025, 3.821863], [1.564475, 4.408975, 4.224137], [4.408975, 4.124525, 3.821863], [-0.284469, 0.0, 6.0345], [3.128969, 2.8445, 6.0345], [0.0, 0.0, 0.0], [2.8445, 2.8445, 0.0], [0.0, 0.0, 4.023], [2.8445, 2.8445, 4.023], [2.8445, 0.0, 2.0115], [0.0, 2.8445, 2.0115], [2.8445, 0.0, 6.0345], [0.0, 2.8445, 6.0345]]}, "structure_after_relaxing_A": {"symbols": ["O", "O", "O", "O", "O", "O", "O", "O", "O", "O", "O", "O", "Hf", "Ti", "Ti", "Hf", "Pb", "Pb", "Pb", "Pb"], "cell": [[5.689, 0.0, 0.0], [0.0, 5.689, 0.0], [-0.022553, 0.0, 8.030297]], "positions": [[1.36097, 1.538021, 7.811075], [4.144676, 1.37769, 0.215646], [1.521771, 4.31131, 7.81465], [4.305477, 4.150979, 0.219222], [0.275411, 0.010045, 2.063815], [2.557813, 2.854545, 1.951334], [1.288899, 1.46681, 4.230794], [4.216746, 1.306479, 3.795927], [1.449701, 4.382521, 4.23437], [4.377548, 4.22219, 3.799502], [5.391036, -0.010045, 5.966482], [3.108635, 2.834455, 6.078963], [0.0, -0.0, -0.0], [2.8445, 2.8445, -0.0], [-0.011276, -0.0, 4.015148], [2.833224, 2.8445, 4.015148], [2.873501, -0.025236, 2.003128], [-0.040278, 2.819264, 2.01202], [2.792946, 0.025236, 6.027168], [0.017725, 2.869736, 6.018277]]}}], "superlattice": {"thicknesses_A": {"K₀.₅Na₀.₅TaO₃": 21.7, "PbHf₀.₅Ti₀.₅O₃": 26.1}, "atoms_held": [1, 3, 6, 8, 11, 14, 17, 20, 23, 26, 29, 31, 34, 36, 39, 42, 45, 48, 51, 53, 56, 59, 63, 66, 70, 73, 76, 79, 82, 85, 89, 92, 95, 98, 102, 105, 108, 111, 115, 118], "structure_before_relaxing_A": {"symbols": ["O", "O", "O", "O", "O", "O", "O", "O", "O", "O", "O", "O", "O", "O", "O", "O", "O", "O", "O", "O", "O", "O", "O", "O", "O", "O", "O", "O", "O", "O", "O", "O", "O", "Ta", "Ta", "Ta", "Ta", "Ta", "Ta", "Ta", "Ta", "Ta", "Ta", "Ta", "K", "K", "K", "Na", "Na", "Na", "K", "K", "Na", "Na", "Na", "O", "O", "O", "O", "O", "O", "O", "O", "O", "O", "O", "O", "O", "O", "O", "O", "O", "O", "O", "O", "O", "O", "O", "O", "O", "O", "O", "O", "O", "O", "O", "O", "O", "O", "O", "O", "O", "O", "O", "Hf", "Hf", "Hf", "Ti", "Ti", "Ti", "Ti", "Ti", "Ti", "Ti", "Hf", "Hf", "Hf", "Pb", "Pb", "Pb", "Pb", "Pb", "Pb", "Pb", "Pb", "Pb", "Pb", "Pb", "Pb", "Pb"], "cell": [[5.689, 0.0, 0.0], [0.0, 5.689, 0.0], [-0.073297, 0.0, 47.814899]], "positions": [[1.33672, 1.434462, 47.812684], [1.410017, 1.434462, 7.89467], [1.410017, 1.434462, 15.791555], [4.278703, 1.43425, 7.898673], [4.278703, 1.43425, 15.795558], [1.337, 4.25475, 47.813111], [1.410297, 4.25475, 7.895097], [1.410297, 4.25475, 15.791982], [4.278983, 4.254538, 7.8991], [4.278983, 4.254538, 15.795985], [0.002602, 0.000115, 1.974221], [0.002602, 0.000115, 9.871106], [0.002602, 0.000115, 17.767991], [2.840857, 2.844251, 1.974221], [2.840857, 2.844251, 9.871106], [2.840857, 2.844251, 17.767991], [1.410017, 1.434462, 3.950658], [1.410017, 1.434462, 11.847543], [1.410017, 1.434462, 19.744428], [4.278703, 1.43425, 3.946655], [4.278703, 1.43425, 11.84354], [4.278703, 1.43425, 19.740425], [1.410297, 4.25475, 3.95023], [1.410297, 4.25475, 11.847115], [1.410297, 4.25475, 19.744], [4.278983, 4.254538, 3.946228], [4.278983, 4.254538, 11.843113], [4.278983, 4.254538, 19.739998], [-0.002602, 5.688885, 5.922664], [-0.002602, 5.688885, 13.819549], [2.848143, 2.844749, 5.922664], [2.848143, 2.844749, 13.819549], [2.848143, 2.844749, 21.716434], [0.0, 0.0, -0.0], [0.0, 0.0, 7.896885], [0.0, 0.0, 15.79377], [2.8445, 2.8445, 7.896885], [2.8445, 2.8445, 15.79377], [0.0, 0.0, 3.948443], [0.0, 0.0, 11.845328], [0.0, 0.0, 19.742213], [2.8445, 2.8445, 3.948443], [2.8445, 2.8445, 11.845328], [2.8445, 2.8445, 19.742213], [2.844541, 4.7e-05, 1.974221], [2.844541, 4.7e-05, 9.871106], [2.844541, 4.7e-05, 17.767991], [0.001608, 2.84578, 1.974221], [0.001608, 2.84578, 9.871106], [0.001608, 2.84578, 17.767991], [2.844459, 5.688953, 5.922664], [2.844459, 5.688953, 13.819549], [-0.001608, 2.84322, 5.922664], [-0.001608, 2.84322, 13.819549], [-0.001608, 2.84322, 21.716434], [1.377885, 1.538021, 23.504786], [1.355332, 1.538021, 31.535083], [1.332779, 1.538021, 39.56538], [4.139038, 1.37769, 23.939654], [4.116485, 1.37769, 31.969951], [4.093932, 1.37769, 40.000248], [4.144676, 1.37769, 0.215646], [1.538686, 4.31131, 23.508361], [1.516133, 4.31131, 31.538658], [1.49358, 4.31131, 39.568955], [4.299839, 4.150979, 23.94323], [4.277286, 4.150979, 31.973527], [4.254733, 4.150979, 40.003824], [4.305477, 4.150979, 0.219222], [0.269773, 0.010045, 25.787823], [0.24722, 0.010045, 33.81812], [0.224667, 0.010045, 41.848417], [2.552175, 2.854545, 25.675342], [2.529622, 2.854545, 33.705639], [2.507069, 2.854545, 41.735936], [1.283261, 1.46681, 27.954802], [1.260708, 1.46681, 35.985099], [1.238155, 1.46681, 44.015396], [4.211108, 1.306479, 27.519935], [4.188555, 1.306479, 35.550232], [4.166002, 1.306479, 43.580529], [1.444063, 4.382521, 27.958378], [1.42151, 4.382521, 35.988675], [1.398957, 4.382521, 44.018972], [4.37191, 4.22219, 27.52351], [4.349357, 4.22219, 35.553807], [4.326804, 4.22219, 43.584104], [5.407951, 5.678955, 21.660193], [5.385398, 5.678955, 29.69049], [5.362845, 5.678955, 37.720787], [5.340292, 5.678955, 45.751084], [3.102997, 2.834455, 29.802971], [3.080444, 2.834455, 37.833268], [3.057891, 2.834455, 45.863565], [-0.005638, 0.0, 23.724008], [-0.028191, 0.0, 31.754305], [-0.050744, 0.0, 39.784602], [2.838862, 2.8445, 23.724008], [2.816309, 2.8445, 31.754305], [2.793756, 2.8445, 39.784602], [2.8445, 2.8445, 0.0], [-0.016914, 0.0, 27.739156], [-0.039467, 0.0, 35.769453], [-0.06202, 0.0, 43.79975], [2.827586, 2.8445, 27.739156], [2.805033, 2.8445, 35.769453], [2.78248, 2.8445, 43.79975], [2.867863, 5.663764, 25.727136], [2.84531, 5.663764, 33.757433], [2.822757, 5.663764, 41.78773], [5.643084, 2.819264, 25.736028], [5.620531, 2.819264, 33.766325], [5.597978, 2.819264, 41.796622], [2.809861, 0.025236, 21.720879], [2.787308, 0.025236, 29.751176], [2.764755, 0.025236, 37.781473], [2.742202, 0.025236, 45.81177], [0.012087, 2.869736, 29.742285], [-0.010466, 2.869736, 37.772582], [-0.033019, 2.869736, 45.802879]]}, "structure_after_relaxing_A": {"symbols": ["O", "O", "O", "O", "O", "O", "O", "O", "O", "O", "O", "O", "O", "O", "O", "O", "O", "O", "O", "O", "O", "O", "O", "O", "O", "O", "O", "O", "O", "O", "O", "O", "O", "Ta", "Ta", "Ta", "Ta", "Ta", "Ta", "Ta", "Ta", "Ta", "Ta", "Ta", "K", "K", "K", "Na", "Na", "Na", "K", "K", "Na", "Na", "Na", "O", "O", "O", "O", "O", "O", "O", "O", "O", "O", "O", "O", "O", "O", "O", "O", "O", "O", "O", "O", "O", "O", "O", "O", "O", "O", "O", "O", "O", "O", "O", "O", "O", "O", "O", "O", "O", "O", "O", "Hf", "Hf", "Hf", "Ti", "Ti", "Ti", "Ti", "Ti", "Ti", "Ti", "Hf", "Hf", "Hf", "Pb", "Pb", "Pb", "Pb", "Pb", "Pb", "Pb", "Pb", "Pb", "Pb", "Pb", "Pb", "Pb"], "cell": [[5.689, 0.0, 0.0], [0.0, 5.689, 0.0], [-0.073297, 0.0, 47.814899]], "positions": [[1.361714, 1.349818, 47.750705], [1.410017, 1.434462, 7.89467], [1.407168, 1.419788, 15.763868], [4.278703, 1.43425, 7.898673], [4.282079, 1.423732, 15.805443], [1.344596, 4.193945, 47.740803], [1.410297, 4.25475, 7.895097], [1.406088, 4.23743, 15.770699], [4.278983, 4.254538, 7.8991], [4.269255, 4.241364, 15.817048], [0.042425, -0.090574, 1.983594], [0.002602, 0.000115, 9.871106], [0.057128, -0.054789, 17.752828], [2.789639, 2.837467, 1.971857], [2.840857, 2.844251, 9.871106], [2.771024, 2.810478, 17.762791], [1.404736, 1.415779, 3.963232], [1.410017, 1.434462, 11.847543], [1.430472, 1.399833, 19.821954], [4.282229, 1.416434, 3.928013], [4.278703, 1.43425, 11.84354], [4.281327, 1.414223, 19.671194], [1.409882, 4.238232, 3.974146], [1.410297, 4.25475, 11.847115], [1.421376, 4.237824, 19.775844], [4.27455, 4.239099, 3.935317], [4.278983, 4.254538, 11.843113], [4.283451, 4.241207, 19.627448], [-0.01209, 5.648766, 5.921842], [-0.002602, 5.688885, 13.819549], [2.856983, 2.832851, 5.922974], [2.848143, 2.844749, 13.819549], [3.006957, 2.772301, 21.692467], [-0.004289, 0.119649, 0.04315], [0.0, 0.0, 7.896885], [0.000786, 0.110794, 15.785605], [2.8445, 2.8445, 7.896885], [2.835403, 2.943559, 15.796479], [0.004113, 0.113807, 3.963508], [0.0, 0.0, 11.845328], [-0.007967, 0.119207, 19.720617], [2.845002, 2.949989, 3.929808], [2.8445, 2.8445, 11.845328], [2.859258, 2.983461, 19.740556], [2.842923, 0.067038, 1.974566], [2.844541, 4.7e-05, 9.871106], [2.839805, 0.067742, 17.751047], [0.028638, 3.078677, 2.013083], [0.001608, 2.84578, 9.871106], [0.012337, 3.083056, 17.717659], [2.845868, 5.718059, 5.9271], [2.844459, 5.688953, 13.819549], [0.002621, 2.976827, 5.934202], [-0.001608, 2.84322, 13.819549], [-0.014397, 3.067222, 21.767417], [1.394869, 1.500733, 23.513305], [1.355332, 1.538021, 31.535083], [1.341932, 1.500658, 39.576094], [4.07027, 1.271918, 23.783418], [4.116485, 1.37769, 31.969951], [4.0548, 1.31625, 39.948342], [4.279795, 1.376691, 0.046646], [1.552419, 4.290728, 23.614875], [1.516133, 4.31131, 31.538658], [1.476822, 4.267487, 39.620667], [4.348297, 4.069716, 23.834339], [4.277286, 4.150979, 31.973527], [4.279973, 4.098909, 39.966306], [4.280853, 4.201965, 0.0353], [0.163113, -0.102071, 25.771029], [0.24722, 0.010045, 33.81812], [0.111326, -0.096427, 41.865342], [2.679461, 2.715476, 25.655787], [2.529622, 2.854545, 33.705639], [2.589525, 2.714127, 41.762669], [1.322781, 1.395234, 27.899569], [1.260708, 1.46681, 35.985099], [1.346274, 1.309934, 43.948857], [4.187839, 1.256132, 27.583979], [4.188555, 1.306479, 35.550232], [4.192687, 1.288132, 43.724738], [1.404568, 4.319122, 27.919083], [1.42151, 4.382521, 35.988675], [1.271035, 4.2287, 43.942822], [4.400922, 4.16102, 27.570325], [4.349357, 4.22219, 35.553807], [4.298175, 4.216964, 43.719808], [5.555786, 5.577203, 21.651247], [5.405676, 5.603931, 29.688757], [5.362845, 5.678955, 37.720787], [5.50946, 5.572968, 45.850402], [3.089715, 2.764365, 29.793964], [3.080444, 2.834455, 37.833268], [2.875842, 2.704903, 45.902314], [0.001092, 0.060725, 23.702539], [-0.028191, 0.0, 31.754305], [-0.053121, 0.042943, 39.776018], [2.82544, 2.957303, 23.698062], [2.816309, 2.8445, 31.754305], [2.819689, 2.892188, 39.778256], [2.867, 3.004952, 0.070416], [-0.032687, 0.076181, 27.74378], [-0.039467, 0.0, 35.769453], [-0.039849, 0.072446, 43.813798], [2.826154, 2.91032, 27.738462], [2.805033, 2.8445, 35.769453], [2.783229, 2.915749, 43.837597], [2.838854, 5.937489, 25.69412], [2.84531, 5.663764, 33.757433], [2.829201, 5.932567, 41.807571], [5.633335, 3.095537, 25.717774], [5.620531, 2.819264, 33.766325], [5.64227, 3.088131, 41.869143], [2.823798, 0.293605, 21.855235], [2.786253, 0.168497, 29.750767], [2.764755, 0.025236, 37.781473], [2.782792, 0.276426, 45.879386], [-0.006224, 3.030925, 29.71129], [-0.010466, 2.869736, 37.772582], [-0.047605, 3.118023, 45.871947]]}}, "run_times": ["r²SCAN relaxation of a strained layer in the DFT code, 4 runs (20 atoms): 28 to 155 s each on 16 vCPUs (AMD EPYC, Intel Xeon).", "r²SCAN bands and permittivity of a strained layer in the DFT code, 2 runs (20 atoms): 61 to 95 s each on 16 vCPUs (AMD EPYC).", "r²SCAN, HSE06, dielectric-dependent hybrid and spin–orbit levels of a strained layer in the DFT code, 2 runs (20 atoms): 153 to 227 s each on 16 vCPUs (AMD EPYC, Intel Xeon).", "r²SCAN relaxation of the superlattice (120 atoms): 385 s on 16 vCPUs (AMD EPYC)."]}